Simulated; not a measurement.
{"material": "amorphous In₈₁Ga₁₉ oxide", "nominal_atomic_percent": {"Ga": 7.6, "In": 32.4, "O": 60.0}, "how_its_cells_were_made": "The learned potential PET-MAD-S 1.6 cooled 6 melts of about 100 atoms (starting temperature 3300 to 4000 K) at 73 to 220 K/ps, with its pressure corrected to DFT's, to 45% of their starting temperature, and then to 300 K in a few ps. VASP, in r²SCAN+rVV10 without spin, then relaxed each glass's atoms and volume at 0 K. Springs kept the hot anions from pairing. So fast a quench leaves more disorder than a real glass has, and the composition may really crystallise or unmix.", "cell": "Number 5 of 6. One cell's values scatter about the glass's.", "atoms_in_the_cell": {"Ga": 8, "In": 32, "O": 60}, "structure": {"method": "A learned potential's quench, last relaxed in r²SCAN+rVV10 by our DFT code.", "cubic_cell_side_angstrom": 10.88, "positions_angstrom": {"Ga": [[2.34, 2.87, 4.64], [0.84, 7.79, 10.29], [2.71, 10.0, 8.61], [4.36, 5.46, 4.51], [9.22, 0.08, 4.05], [7.82, 1.9, 6.37], [0.21, 6.41, 2.73], [9.7, 6.65, 7.51]], "In": [[4.18, 8.65, 6.31], [1.07, 5.24, 6.1], [9.54, 3.53, 4.6], [0.82, 4.75, 9.35], [0.76, 1.66, 7.01], [3.06, 8.05, 3.25], [6.32, 3.47, 3.4], [0.64, 9.05, 6.47], [5.55, 0.93, 8.67], [8.84, 3.57, 8.5], [8.85, 8.67, 1.75], [4.44, 0.86, 5.55], [3.77, 1.68, 2.29], [6.68, 5.78, 7.0], [0.48, 10.45, 0.69], [2.74, 2.21, 10.09], [5.69, 3.95, 10.26], [4.0, 3.93, 7.2], [5.98, 6.68, 1.35], [7.68, 8.98, 6.43], [3.91, 9.74, 0.56], [3.13, 4.91, 1.39], [0.73, 2.77, 1.64], [8.67, 6.61, 4.07], [8.67, 4.05, 1.41], [7.58, 0.95, 0.49], [1.26, 10.46, 3.76], [3.64, 6.65, 9.14], [9.45, 10.64, 8.62], [6.46, 8.85, 9.36], [8.84, 6.3, 10.43], [6.17, 9.62, 3.12]], "O": [[7.39, 10.3, 8.06], [4.84, 2.32, 4.03], [6.03, 7.93, 7.32], [2.43, 5.2, 7.89], [2.18, 9.53, 2.04], [2.98, 2.24, 6.36], [10.58, 5.37, 4.26], [9.76, 5.93, 1.51], [9.91, 2.87, 2.58], [4.55, 5.7, 0.09], [10.7, 10.77, 5.33], [2.84, 4.65, 5.16], [2.35, 3.37, 2.82], [10.16, 7.93, 3.32], [4.43, 2.74, 8.89], [8.41, 1.68, 4.62], [0.58, 3.0, 5.4], [5.21, 5.29, 8.42], [7.98, 4.65, 3.56], [10.46, 4.76, 7.55], [10.47, 8.56, 0.51], [1.66, 3.9, 0.21], [1.15, 2.62, 8.8], [7.55, 7.92, 0.02], [7.12, 2.63, 1.63], [4.54, 8.39, 9.93], [4.26, 7.23, 4.77], [8.18, 5.86, 8.47], [1.82, 1.18, 0.95], [7.18, 5.18, 0.42], [6.09, 1.58, 6.72], [0.22, 7.08, 6.35], [8.25, 6.89, 6.05], [2.64, 1.06, 4.06], [5.51, 4.64, 5.7], [7.99, 9.69, 4.56], [4.12, 10.56, 7.36], [4.75, 8.26, 2.0], [3.57, 0.29, 9.83], [4.96, 5.12, 2.8], [9.56, 0.38, 10.57], [9.7, 4.16, 10.32], [9.57, 8.84, 7.54], [7.28, 7.59, 2.81], [8.13, 3.74, 6.45], [1.75, 9.37, 10.16], [7.19, 2.52, 9.55], [2.02, 6.36, 2.56], [4.21, 3.0, 0.71], [5.14, 9.9, 4.88], [1.02, 10.64, 7.85], [7.83, 10.44, 2.08], [4.92, 0.06, 1.94], [10.53, 6.82, 9.26], [6.18, 10.71, 10.35], [9.37, 1.58, 7.52], [10.45, 10.88, 2.62], [1.98, 6.4, 10.44], [2.2, 9.03, 4.99], [2.7, 8.26, 7.78]]}}, "density": {"method": "The volume that VASP's r²SCAN+rVV10 gave after the learned potential's quench.", "known_error": "It was 4% from the measured density (root mean square) in 45 oxide glasses and dense films.", "g_per_cm3": 6.69}, "thermal_conductivity": {"method": "Calculated by the harmonic theory of Allen and Feldman, in r²SCAN+rVV10 without spin, by our plane-wave PAW DFT code. That relaxed the cell's atoms again at its volume, to 0.003 eV/Å, and found its force constants by perturbation theory, at 500 eV and Γ. They were interpolated to 4×4×4 wavevectors, with the long-ranged forces of the Born charges. A mode's diffusivity sums its couplings to the others by the heat flux, and we gave that sum's delta function a Gaussian's standard deviation of 1 meV, which is four spacings of the lower half of the modes. The modes have Bose–Einstein statistics, and the structure is frozen at every temperature. Anharmonicity, the long free paths of sound waves, any electrons' heat and a film's interfaces are left out.", "known_error": "It usually reads low, and it failed its check on films. For about 55 bulk oxide glasses at room temperature, it gave a median 0.8 of the measured value, and 0.65 to 1.1 for eight in ten. About a quarter of those were measured as diffusivities, which we multiplied by our own heat capacities. For 19 oxide and nitride films the median was 0.8 too, but that range was 0.5 to 1.6, and it predicted the changes between one laboratory's films no better than assuming none. In–Zn and In–Ga–Zn oxides read 0.45 to 0.75, and no oxide of Hf or Zr could be checked. Other temperatures are nearly unchecked, and the cold values can be much lower still, as Si₃N₄'s was at 100 K.", "at_300_k_w_per_m_k": 0.8, "along_x_y_and_z_at_300_k_w_per_m_k": [0.81, 0.765, 0.826], "by_temperature_w_per_m_k": {"100 K": 0.453, "150 K": 0.594, "200 K": 0.691, "250 K": 0.756, "300 K": 0.8, "400 K": 0.854, "500 K": 0.882, "600 K": 0.899}}, "dielectric_response": {"method": "Perturbation theory in r²SCAN+rVV10 by our DFT code, on a shifted 2×2×2 mesh, with the ions' part from the harmonic modes at Γ. One soft mode can dominate that part in a cell.", "known_error": "These weren't themselves checked against measurements. In 356 oxide cells both constants were a median 2% above those of a method in VASP, whose static constant erred by about 25% against measured oxides. That one was 1.6 to 1.8 times too high for five of nine films with much La or Zr, and only 0.4 to 0.6 of the four highest measured constants, those of Nb₂O₅, SrTa₂O₆, LaLuO₃ and a bismuth borate.", "electronic_dielectric_constant": 4.37, "static_dielectric_constant": 21.2, "mean_born_charges_e": {"Ga": 2.97, "In": 3.27, "O": -2.14}}, "notes_on_the_results": {"remarks": ["1 of the 6 melts showed Bragg peaks at first, and ended amorphous only when cooled again, faster."]}, "run_times": ["r²SCAN+rVV10 relaxation, perturbation theory with a field and Allen–Feldman sums in our DFT code (100 atoms): 791 s on 16 vCPUs (AMD EPYC)."]}